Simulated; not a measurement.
{"formula": "Na6ZnBr6Cl2", "space_group": "Fm-3m", "property": "orbital make-up of the electronic states", "method": {"name": "r²SCAN+rVV10, with Löwdin's projections of the states", "program": "our DFT code", "known_error": "In our tests on 61 crystals, our DFT code and VASP agreed within 0.05 eV on a centre and 1 point on a share nine times in ten, but another choice of orbitals often changes a share by 10 to 60% of itself, and typically moves a centre by 0.1 eV, or by 0.3 for an early metal's d and 0.7 for a metal's p."}, "notes": ["Our DFT code projects the states on free atoms' orbitals, made orthogonal by Löwdin's method, and our own script averages over energy, so counts and shares are approximate.", "A shell's centre is the mean energy of the middle 80% of its filled states, over all its element's atoms, and its marks are the means around their 10% and 90% points. Its count includes its share of the bonds, so a formally empty shell has one too.", "In our tests against measurement (in arXiv:1505.05245 and arXiv:2007.11150), r²SCAN put the d states of Zn and Cd 1.6 to 3.2 eV too high.", "Energies are from the valence-band top, and states are counted down to −17 eV. A shell may have gaps between its marks, so its centre is a mean and needn't be a level. Weight in a distant band can pull a mark far out, and the centre too.", "The shares of the highest filled and the lowest empty state are means over any states that are degenerate with them. Those within 0.3 eV can differ, since a flatter band nearby can outweigh that state.", "These states are calculated without spin–orbit coupling, which would split Br 4p.", "The remaining notes are on the crystal's structure and ground state.", "The gap of a halide in r²SCAN+rVV10 is typically 25 to 35% too narrow, by our tests."], "caution": "Some of these results are doubtful; see the notes after them.", "values": {"filled_shells": {"Zn 3d": {"electrons_per_atom": 10.0, "centre_eV": -5.1, "lower_mark_eV": -5.2, "upper_mark_eV": -4.9}, "Br 4p": {"electrons_per_atom": 5.7, "centre_eV": -1.08, "lower_mark_eV": -2.4, "upper_mark_eV": -0.2}, "Cl 3p": {"electrons_per_atom": 5.8, "centre_eV": -1.22, "lower_mark_eV": -2.1, "upper_mark_eV": -0.5}}, "shares_within_0.3_eV_of_the_valence_band_top_percent": {"Br 4p": 91, "Cl 3p": 6, "Zn 3d": 3, "the rest": 1}, "shares_within_0.3_eV_of_the_conduction_band_bottom_percent": {"Br 4p": 24, "the rest": 76}, "shares_of_the_highest_filled_state_percent": {"Br 4p": 95, "Zn 3d": 5}, "shares_of_the_lowest_empty_state_percent": {"Br 4p": 21, "the rest": 79}}, "structure": {"cell": {"a": 11.497}, "sites": [["Na", "24d", 0, 0.25, 0.25], ["Zn", "4a", 0, 0, 0], ["Br", "24e", 0.2305, 0, 0], ["Cl", "8c", 0.25, 0.25, 0.25]], "relaxed_in": "r²SCAN+rVV10", "starting_structure": "a calculated one, made by putting other elements into a structure from the Materials Project or the Crystallography Open Database and relaxing it with the learned potential PET-OMat"}, "ground_state": {"method": "r²SCAN+rVV10", "program": "our DFT code", "energy_above_hull_meV_per_atom": 25, "magnetic_order": "none"}, "notes_on_the_results": {"notes": ["The rest of the states lies in shells that aren't named, such as most elements' outer s, or in no orbital, as between the atoms. At the conduction-band bottom it is so large that the named shells are a poor description. Most metals' empty p shells aren't projected on, so their neighbours' counts and shares take in part of that weight."]}, "run_times": {"this_property": ["Our DFT code, r²SCAN+rVV10 single point with density of states (15 atoms, 4×4×4 k-mesh, 9×9×9 k-mesh for the density of states): 15 s on 16 vCPUs (Intel Xeon)."]}}